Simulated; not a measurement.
{"formula": "MgSnP", "space_group": "C2/m", "property": "Mössbauer parameters", "of": {"nucleus": "119Sn"}, "method": {"name": "r²SCAN+rVV10", "program": "dft", "known_error": "These runs use's own PAW data, which differ from the ground state's."}, "notes": ["The parameters are for atoms at rest. Velocities are for the γ ray of 23.87 keV. The splitting has the sign of eQVzz, for the excited level's tabulated quadrupole moment Q of −132 mb (Stone, IAEA, INDC(NDS)-0833, 2021).", "The isomer shift is against CaSnO₃ or SnO₂, from the density at the nucleus by a straight line that is fitted to the measured shifts of 27 sites. How well it ranks similar crystals hasn't been tested.", "Spin–orbit coupling is left out, which can move the gradients at and beside Sn. In our tests it moved some heavy elements' by next to nothing, and Bi's in Bi₂Se₃ by over half."], "caution": "The crystal's structure or ground state is in some doubt; see the notes after the results.", "values": {"sites": {"Sn": {"isomer_shift_mm_per_s": 1.88, "quadrupole_splitting_mm_per_s": -0.66, "Vzz_1e21_V_per_m2": 7.88, "asymmetry": 0.14, "Vzz_axis": "towards a neighbouring P"}}}, "structure": {"cell": {"a": 7.697, "b": 4.456, "c": 9.462, "beta": 105.35}, "sites": [["Mg", "4i", 0.1385, 0, 0.375], ["Sn", "4i", 0.3143, 0, 0.9431], ["P", "4i", 0.2083, 0, 0.6686]], "relaxed_in": "r²SCAN+rVV10", "starting_structure": "a calculated one from the Alexandria database"}, "ground_state": {"method": "r²SCAN+rVV10", "program": "dft", "energy_above_hull_meV_per_atom": 96, "magnetic_order": "none"}, "notes_on_the_results": {"notes": ["By Löwdin's projections in the DFT code, Sn's valence shell holds 1.31 s and 2.59 p electrons, of which the p orbital along the axis of Vzz holds 0.75 electrons, and the two across it 0.92 each on average. These counts move charge from anions to cations, so they compare only between sites with like neighbours, and to about 0.03 electron. In our tests an imbalance of under 0.2 electron followed the gradient poorly. In a few test crystals an s electron was worth about +3.6 mm/s of shift, and a p electron −0.4.", "The remaining notes are on the crystal's structure and ground state.", "The ground state's bands, in r²SCAN+rVV10, touch or overlap only slightly, and that functional can close a real gap."]}, "run_times": {"this_property": ["r²SCAN+rVV10 single point with electric field gradients (6 atoms, 2,592 k-points): 99 s on 4 vCPUs (Intel Xeon).", "r²SCAN+rVV10 single point with electric field gradients on a coarser k-mesh as a check (6 atoms, 1,176 k-points): 26 s on 4 vCPUs (Intel Xeon).", "r²SCAN+rVV10 single point (6 atoms, 300 k-points): 24 s on 4 vCPUs (Intel Xeon).", "Together these used 9.9 vCPU-minutes."]}}